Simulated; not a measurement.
{"material": "amorphous Hf₈₂Si₁₃Zr₅ oxynitride with 44% N", "family": "amorphous high-κ oxides", "design": {"base": "Hf", "second": "Zr", "second_percent": 5, "third": "Si", "third_percent": 13, "fourth": null, "fourth_percent": 0, "nitrogen": 44}, "nominal_atomic_percent": {"Hf": 31.07, "N": 27.33, "O": 34.78, "Si": 4.93, "Zr": 1.89}, "method": "One cell of this glass, which learned potentials quenched from the melt and DFT then relaxed. One cell's values scatter about the glass's. Springs kept the hot anions from pairing. So fast a quench leaves more disorder than a real glass has, and the composition may really crystallise or unmix. VASP then calculated the cells in r²SCAN+rVV10 at one k-point, without spin. A cell counts as relaxed if no force is over 0.15 eV/Å. A learned potential proposes how the ions follow a strain or a field, and directions in which it slides are pinned. That can leave one cell's modulus a fifth too high. The moduli are Voigt's averages, an upper bound. Neighbours are counted within 1.32 times the cation's usual distance to its three nearest anions, and their means are over the cations. The mean bond length averages each kind of bond's median. The formation energy is from the elements' crystals and molecules, whose runs had their own cutoff and k-meshes, with no correction. The electrons' responses are plain r²SCAN's. The spectrum is of independent electrons on a finer mesh, with the empty bands raised by HSE06's shift. Tauc's line is fitted where α is 30,000 to 200,000 per cm, and no gap is given where it ends well below the cells' lowest transitions. The index is at 633 nm, from ε∞ in a finite field, with that spectrum's dispersion.", "check_against_measurements": {"summary": "Against measurements on dense films and bulk glasses of oxides and oxynitrides, this method's mean error, and its root-mean-square error in a change, were: density 1% low and 5% (45 cases); Young's modulus 18% low and 21% (29 cases); index 1% high and 3% (34 cases); dielectric constant κ 3% low and 37% (76 cases); Tauc gap 13% low and 23% (31 cases, and 1 with no value). Over amorphous materials of all sorts, they were 1% high and 2% for 50 bond lengths, and 1% high and 13% for 53 coordination numbers. No formation energy or thermal conductivity was compared.", "properties": {"density": {"bar": "met", "least_change_taken_as_resolved": "12%"}, "Young's modulus": {"bar": "missed, with an error in a change of 21% (23% among films), against a bar of 11% and 64% for predicting no change", "least_change_taken_as_resolved": "26%"}, "refractive index": {"bar": "missed, with an error in a change of 4.1% among films, against a bar of 3.5% and 19% for predicting no change", "least_change_taken_as_resolved": "7%"}, "dielectric constant κ": {"bar": "missed, with an error in a change of 37% (45% among films), against a bar of 15% and 90% for predicting no change", "least_change_taken_as_resolved": "57%"}, "Tauc gap": {"bar": "missed, with an error in a change of 23%, against a bar of 9% and 39% for predicting no change", "least_change_taken_as_resolved": "26%"}, "mean bond length": {"bar": "missed, with an error in a change of 2.7% among films, against a bar of 2% and 22% for predicting no change", "least_change_taken_as_resolved": "4%"}, "mean coordination number": {"bar": "missed, with an error in a change of 13% (15% among films), against a bar of 10% and 69% for predicting no change", "least_change_taken_as_resolved": "17%"}}}, "atoms_in_the_cell": {"Hf": 32, "N": 28, "O": 36, "Si": 5, "Zr": 2}, "density_g_per_cm3": 9.15, "youngs_modulus_gpa": 170.227, "mean_coordination": 5.846, "mean_bond_length_angstrom": 2.111, "formation_energy_ev_per_atom": -2.713, "static_dielectric_constant": 22.998, "refractive_index": 2.41, "tauc_gap_ev": 3.184, "bulk_modulus_gpa": 149.458, "shear_modulus_gpa": 64.964, "electronic_dielectric_constant": 5.474, "hse06_gap_between_levels_at_gamma_ev": 3.251, "failures": [], "structure_from_the_learned_potential": {"cubic_cell_side_angstrom": 10.829, "positions_angstrom": {"Hf": [[10.454, 0.816, 8.002], [3.11, 8.666, 10.619], [10.537, 6.849, 5.076], [0.982, 8.922, 2.142], [5.46, 6.925, 1.987], [3.261, 6.283, 7.521], [4.187, 9.486, 7.648], [8.088, 4.642, 3.868], [6.345, 9.919, 2.452], [8.097, 1.45, 4.881], [2.447, 5.08, 3.679], [0.83, 0.806, 0.282], [5.777, 3.493, 1.851], [8.961, 8.62, 3.094], [8.706, 0.968, 1.859], [1.508, 9.606, 5.238], [1.122, 3.582, 8.912], [6.062, 9.869, 10.261], [9.421, 9.068, 10.642], [1.008, 8.585, 8.261], [4.663, 0.523, 5.161], [5.642, 1.669, 7.941], [5.116, 3.893, 5.203], [10.801, 3.555, 2.652], [9.644, 6.055, 8.444], [3.816, 7.669, 4.746], [7.634, 4.206, 7.274], [6.453, 6.857, 8.957], [8.754, 3.457, 10.211], [8.128, 6.287, 0.966], [10.609, 3.244, 5.847], [7.004, 7.31, 5.694]], "N": [[1.337, 3.312, 4.29], [2.616, 8.27, 6.568], [1.302, 5.034, 2.076], [6.838, 5.307, 2.295], [10.393, 2.082, 9.807], [4.585, 0.277, 3.09], [6.11, 10.444, 8.194], [4.688, 9.013, 1.282], [1.188, 2.206, 7.223], [2.334, 10.324, 1.148], [3.806, 0.757, 7.254], [8.025, 10.635, 3.513], [2.71, 9.036, 3.511], [7.698, 8.692, 9.341], [6.312, 1.414, 5.946], [10.167, 10.36, 1.374], [8.043, 5.428, 9.815], [10.819, 8.754, 4.105], [2.29, 0.646, 4.957], [7.816, 6.281, 7.398], [8.567, 7.001, 4.316], [7.319, 8.141, 1.943], [9.919, 4.197, 7.573], [1.908, 7.602, 0.958], [0.984, 1.975, 1.906], [9.923, 7.613, 1.371], [9.051, 2.526, 3.294], [7.235, 10.771, 0.828]], "O": [[5.742, 7.787, 4.011], [4.629, 5.625, 8.996], [1.654, 6.6, 4.691], [8.683, 0.05, 8.081], [4.055, 2.263, 1.256], [4.743, 9.469, 5.623], [6.245, 6.867, 0.11], [5.639, 3.696, 7.171], [10.125, 4.892, 4.463], [10.478, 7.617, 9.589], [1.963, 4.853, 7.544], [4.705, 4.928, 0.779], [2.571, 9.763, 8.987], [8.378, 3.422, 5.607], [5.285, 7.389, 7.111], [3.789, 6.503, 3.013], [7.753, 9.005, 6.455], [2.329, 7.231, 9.082], [7.5, 2.742, 8.735], [4.549, 3.102, 9.659], [10.675, 4.873, 9.905], [3.924, 5.599, 5.531], [0.036, 10.13, 9.546], [3.616, 2.607, 5.599], [6.468, 3.098, 3.74], [2.44, 4.596, 10.209], [10.651, 7.263, 7.021], [9.456, 4.728, 1.409], [6.683, 5.238, 5.268], [0.538, 10.117, 6.969], [7.497, 2.735, 0.853], [4.022, 3.713, 3.319], [9.767, 1.372, 6.034], [2.296, 1.847, 10.008], [4.808, 8.421, 9.408], [4.757, 0.646, 10.059]], "Si": [[3.578, 9.943, 2.314], [3.832, 1.869, 10.54], [7.612, 9.712, 7.893], [2.541, 1.598, 6.409], [4.044, 4.63, 10.161]], "Zr": [[0.602, 6.108, 0.597], [2.595, 1.999, 3.214]]}}, "structure_relaxed_by_dft": {"cubic_cell_side_angstrom": 10.832, "positions_angstrom": {"Hf": [[10.471, 0.811, 8.012], [3.114, 8.712, 10.624], [10.543, 6.815, 5.069], [0.966, 8.95, 2.139], [5.454, 6.921, 2.005], [3.275, 6.298, 7.544], [4.194, 9.507, 7.655], [8.077, 4.654, 3.895], [6.351, 9.935, 2.446], [8.095, 1.448, 4.901], [2.438, 5.122, 3.65], [0.84, 0.846, 0.289], [5.774, 3.478, 1.878], [8.945, 8.604, 3.113], [8.711, 0.977, 1.861], [1.479, 9.595, 5.254], [1.138, 3.593, 8.914], [6.084, 9.826, 10.266], [9.433, 9.124, 10.613], [1.013, 8.593, 8.271], [4.712, 0.534, 5.167], [5.696, 1.651, 7.988], [5.077, 3.954, 5.192], [10.793, 3.568, 2.632], [9.643, 6.085, 8.408], [3.795, 7.69, 4.748], [7.626, 4.192, 7.273], [6.439, 6.845, 8.97], [8.76, 3.478, 10.248], [8.106, 6.292, 0.961], [10.611, 3.229, 5.832], [6.995, 7.3, 5.709]], "N": [[1.348, 3.349, 4.264], [2.607, 8.281, 6.597], [1.229, 5.121, 2.092], [6.843, 5.289, 2.306], [10.402, 2.114, 9.822], [4.58, 0.297, 3.094], [6.121, 10.415, 8.205], [4.686, 9.012, 1.305], [1.194, 2.204, 7.22], [2.341, 10.345, 1.145], [3.841, 0.775, 7.246], [8.029, 10.644, 3.492], [2.687, 9.056, 3.507], [7.7, 8.663, 9.343], [6.377, 1.323, 6.003], [10.181, 10.396, 1.343], [8.02, 5.419, 9.802], [10.81, 8.717, 4.098], [2.265, 0.63, 4.967], [7.799, 6.268, 7.399], [8.555, 6.961, 4.311], [7.278, 8.131, 1.994], [9.949, 4.24, 7.515], [1.861, 7.66, 0.91], [1.014, 1.991, 1.925], [9.888, 7.637, 1.354], [9.056, 2.538, 3.284], [7.258, 10.756, 0.813]], "O": [[5.721, 7.735, 4.054], [4.63, 5.614, 9.012], [1.668, 6.622, 4.722], [8.706, 0.019, 8.177], [4.081, 2.252, 1.248], [4.727, 9.469, 5.628], [6.245, 6.884, 0.121], [5.64, 3.636, 7.128], [10.122, 4.874, 4.423], [10.451, 7.649, 9.566], [2.022, 4.824, 7.556], [4.717, 4.923, 0.786], [2.578, 9.774, 8.974], [8.386, 3.407, 5.61], [5.283, 7.386, 7.12], [3.765, 6.538, 3.001], [7.783, 8.992, 6.461], [2.315, 7.225, 9.09], [7.513, 2.732, 8.748], [4.576, 3.087, 9.667], [10.691, 4.914, 9.848], [3.913, 5.623, 5.537], [0.082, 10.157, 9.558], [3.643, 2.556, 5.514], [6.446, 3.082, 3.778], [2.447, 4.571, 10.226], [10.666, 7.276, 7.0], [9.452, 4.71, 1.304], [6.683, 5.232, 5.304], [0.52, 10.111, 6.972], [7.487, 2.721, 0.875], [4.019, 3.759, 3.304], [9.748, 1.363, 6.079], [2.314, 1.841, 9.999], [4.798, 8.41, 9.416], [4.761, 0.607, 10.042]], "Si": [[3.576, 9.958, 2.321], [3.852, 1.845, 10.536], [7.626, 9.699, 7.903], [2.552, 1.588, 6.407], [4.055, 4.611, 10.175]], "Zr": [[0.57, 6.14, 0.557], [2.607, 1.999, 3.249]]}}, "run_times": ["melt and quench on the learned potential PET-MAD-S 1.6 (with VASP's single points, to correct its pressure), 6 runs (100 to 103 atoms): 6,491 to 9,574 s each on 4 vCPUs (AMD EPYC).", "r²SCAN+rVV10 relaxation in VASP, 6 runs (100 to 103 atoms): 356 to 717 s each on 16 vCPUs (AMD EPYC, Intel Xeon).", "r²SCAN response to a field in VASP, 4 runs (100 to 103 atoms): 1,825 to 2,668 s each on 16 vCPUs (AMD EPYC).", "r²SCAN+rVV10 force constants in VASP, 4 runs (100 to 103 atoms): 547 to 1,651 s each on 16 vCPUs (AMD EPYC).", "r²SCAN+rVV10 elastic constants in VASP, 6 runs (100 to 103 atoms): 849 to 1,396 s each on 16 vCPUs (AMD EPYC, Intel Xeon).", "HSE06 levels in VASP, 4 runs (100 to 103 atoms): 181 to 431 s each on 16 vCPUs (AMD EPYC, Intel Xeon).", "r²SCAN optical spectrum in VASP, 4 runs (100 to 103 atoms): 754 to 1,279 s each on 16 vCPUs (AMD EPYC)."]}